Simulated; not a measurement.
{"series": "AlN with 12 Be on cation sites and 12 X on cation sites, in a cell of 48 formula units, stress-free", "what_changes": "the element X", "about": "These values are gathered from the members' own records, and the series may have further members that aren't given here. A pair of members is compared in the methods that have both. The methods disagree on it if two put it in opposite orders, each by more than any stated margin, and it's otherwise too close to tell if one is within that margin. Signs are counted likewise. A percentage is null where the mean size is within the margin. Agreement between methods doesn't show that they're right.", "quantities": [{"quantity": "the rock salt phase's energy over the wurtzite phase's, in meV per formula unit", "methods_and_checks": ["DFT, from structures that the learned potential PET-MAD proposed. Each semilocal functional has its own relaxations, and any other method is a single point on those of r²SCAN+rVV10. Rock salt's cations are always quasi-random. The nearest checks against measurements follow, for r²SCAN+rVV10. The dopant's share past which rock salt is lower than wurtzite, against where it first appears in films: 33% off on 4 values (mark 25%). This missed our marks. It's 49% against 35 to 40% in AlScN, 37% against 58% in ZnMgO, and 19% against 30% in AlCrN."], "members": [{"member": "Ti", "r²SCAN+rVV10": 199.9, "r²SCAN": 234.2, "PBEsol": 127.7, "LDA": 110.3, "HSE06": 202.0}, {"member": "Zr", "note": "No value, as the wurtzite phase had 1 of its 24 columns turn over."}, {"member": "Hf", "note": "The wurtzite phase isn't kept in PBEsol and LDA.", "r²SCAN+rVV10": 193.7, "r²SCAN": 224.9, "HSE06": 192.9}, {"member": "Si", "r²SCAN+rVV10": 552.7, "r²SCAN": 585.6, "PBEsol": 436.1, "LDA": 428.6, "HSE06": 533.6}, {"member": "Ge", "r²SCAN+rVV10": 593.2, "r²SCAN": 626.9, "PBEsol": 503.4, "LDA": 501.2, "HSE06": 596.8}, {"member": "Sn", "r²SCAN+rVV10": 442.0, "r²SCAN": 471.0, "PBEsol": 390.5, "LDA": 388.5, "HSE06": 453.8}], "agreement": {"margin": 2.0, "all methods": {"on_each_member's_sign": {"agree": 5, "disagree": 0}, "on_each_pair's_order": {"agree": 10, "disagree": 0}}, "r²SCAN against r²SCAN+rVV10": {"on_each_member's_sign": {"agree": 5, "disagree": 0}, "on_each_pair's_order": {"agree": 10, "disagree": 0}, "mean_difference": 32.2, "mean_absolute_difference_as_percent_of_the_mean_size": 8.1, "mean_absolute_difference_in_changes_between_members_as_percent_of_their_mean_size": 1.1}, "HSE06 against r²SCAN+rVV10": {"on_each_member's_sign": {"agree": 5, "disagree": 0}, "on_each_pair's_order": {"agree": 10, "disagree": 0}, "mean_difference": -0.48, "mean_absolute_difference_as_percent_of_the_mean_size": 1.9, "mean_absolute_difference_in_changes_between_members_as_percent_of_their_mean_size": 5.7}, "PBEsol against r²SCAN+rVV10": {"on_each_member's_sign": {"agree": 4, "disagree": 0}, "on_each_pair's_order": {"agree": 6, "disagree": 0}, "mean_difference": -82.5, "mean_absolute_difference_as_percent_of_the_mean_size": 18.5, "mean_absolute_difference_in_changes_between_members_as_percent_of_their_mean_size": 16.5}, "LDA against r²SCAN+rVV10": {"on_each_member's_sign": {"agree": 4, "disagree": 0}, "on_each_pair's_order": {"agree": 6, "disagree": 0}, "mean_difference": -89.8, "mean_absolute_difference_as_percent_of_the_mean_size": 20.1, "mean_absolute_difference_in_changes_between_members_as_percent_of_their_mean_size": 16.6}}}, {"quantity": "the wurtzite phase's gap, in eV", "methods_and_checks": ["DFT, from structures that the learned potential PET-MAD proposed. Each semilocal functional has its own relaxations, and any other method is a single point on those of r²SCAN+rVV10. The gap counts a defect's level. The nearest checks against measurements follow. The HSE06 gap, against AlScN, AlBN, AlYN and ZnMgO films: 12% off on 13 values (mark 10%); the changes are 39% off; 7 of 8 go the right way. This missed our marks."], "members": [{"member": "Ti", "r²SCAN+rVV10": 2.02, "r²SCAN": 2.06, "PBEsol": 1.65, "LDA": 1.57, "HSE06": 2.92}, {"member": "Zr", "note": "No value, as the wurtzite phase had 1 of its 24 columns turn over."}, {"member": "Hf", "note": "The wurtzite phase isn't kept in PBEsol and LDA.", "r²SCAN+rVV10": 2.71, "r²SCAN": 2.79, "HSE06": 3.48}, {"member": "Si", "r²SCAN+rVV10": 4.38, "r²SCAN": 4.4, "PBEsol": 3.67, "LDA": 3.71, "HSE06": 5.13}, {"member": "Ge", "r²SCAN+rVV10": 3.21, "r²SCAN": 3.21, "PBEsol": 2.61, "LDA": 2.8, "HSE06": 4.09}, {"member": "Sn", "r²SCAN+rVV10": 2.06, "r²SCAN": 2.08, "PBEsol": 1.57, "LDA": 1.68, "HSE06": 2.87}], "agreement": {"margin": 0.03, "all methods": {"on_each_member's_sign": {"agree": 5, "disagree": 0}, "on_each_pair's_order": {"agree": 9, "disagree": 1}}, "r²SCAN against r²SCAN+rVV10": {"on_each_member's_sign": {"agree": 5, "disagree": 0}, "on_each_pair's_order": {"agree": 9, "disagree": 0, "too_close_to_tell": 1}, "mean_difference": 0.032, "mean_absolute_difference_as_percent_of_the_mean_size": 1.1, "mean_absolute_difference_in_changes_between_members_as_percent_of_their_mean_size": 3.1}, "HSE06 against r²SCAN+rVV10": {"on_each_member's_sign": {"agree": 5, "disagree": 0}, "on_each_pair's_order": {"agree": 9, "disagree": 1}, "mean_difference": 0.822, "mean_absolute_difference_as_percent_of_the_mean_size": 28.6, "mean_absolute_difference_in_changes_between_members_as_percent_of_their_mean_size": 7.0}, "PBEsol against r²SCAN+rVV10": {"on_each_member's_sign": {"agree": 4, "disagree": 0}, "on_each_pair's_order": {"agree": 5, "disagree": 1}, "mean_difference": -0.542, "mean_absolute_difference_as_percent_of_the_mean_size": 18.6, "mean_absolute_difference_in_changes_between_members_as_percent_of_their_mean_size": 13.7}, "LDA against r²SCAN+rVV10": {"on_each_member's_sign": {"agree": 4, "disagree": 0}, "on_each_pair's_order": {"agree": 6, "disagree": 0}, "mean_difference": -0.478, "mean_absolute_difference_as_percent_of_the_mean_size": 16.4, "mean_absolute_difference_in_changes_between_members_as_percent_of_their_mean_size": 11.1}}}, {"quantity": "the barrier to uniform reversal by the layered hexagonal structure, in meV per formula unit", "methods_and_checks": ["DFT, from structures that the learned potential PET-MAD proposed. Each semilocal functional has its own relaxations, and any other method is a single point on those of r²SCAN+rVV10. A barrier is its top over the starting state, so it leaves out the larger climb from any lower structure on the way. Barriers have no measured values. The nearest checks against measurements follow, for r²SCAN+rVV10. The steepest slope of a uniform reversal's energy against its polarisation, in stress-free cells, against alloy films' coercive fields: 4.0 times as large on 9 values (mark 50%). This missed our marks. In clamped AlScN it's 6 times. Films switch by nuclei and moving walls. That slope's relative changes, against those of coercive fields: the changes are 39% off; 12 of 14 go the right way. This met our marks."], "members": [{"member": "Ti", "r²SCAN+rVV10": 106.2, "r²SCAN": 114.6, "PBEsol": 74.8, "LDA": 69.9, "HSE06": 107.7}, {"member": "Zr", "note": "No value, as the wurtzite phase had 1 of its 24 columns turn over."}, {"member": "Hf", "note": "The wurtzite phase isn't kept in PBEsol and LDA.", "r²SCAN+rVV10": 142.5, "r²SCAN": 148.9, "HSE06": 142.4}, {"member": "Si", "r²SCAN+rVV10": 365.9, "r²SCAN": 372.5, "PBEsol": 322.5, "LDA": 325.7, "HSE06": 360.5}, {"member": "Ge", "r²SCAN+rVV10": 376.2, "r²SCAN": 381.3, "PBEsol": 341.7, "LDA": 349.0, "HSE06": 373.5}, {"member": "Sn", "r²SCAN+rVV10": 300.4, "r²SCAN": 303.5, "PBEsol": 280.1, "LDA": 287.1, "HSE06": 300.7}], "agreement": {"margin": 2.0, "all methods": {"on_each_member's_sign": {"agree": 5, "disagree": 0}, "on_each_pair's_order": {"agree": 10, "disagree": 0}}, "r²SCAN against r²SCAN+rVV10": {"on_each_member's_sign": {"agree": 5, "disagree": 0}, "on_each_pair's_order": {"agree": 10, "disagree": 0}, "mean_difference": 5.92, "mean_absolute_difference_as_percent_of_the_mean_size": 2.3, "mean_absolute_difference_in_changes_between_members_as_percent_of_their_mean_size": 1.6}, "HSE06 against r²SCAN+rVV10": {"on_each_member's_sign": {"agree": 5, "disagree": 0}, "on_each_pair's_order": {"agree": 10, "disagree": 0}, "mean_difference": -1.28, "mean_absolute_difference_as_percent_of_the_mean_size": 0.8, "mean_absolute_difference_in_changes_between_members_as_percent_of_their_mean_size": 2.2}, "PBEsol against r²SCAN+rVV10": {"on_each_member's_sign": {"agree": 4, "disagree": 0}, "on_each_pair's_order": {"agree": 6, "disagree": 0}, "mean_difference": -32.4, "mean_absolute_difference_as_percent_of_the_mean_size": 11.3, "mean_absolute_difference_in_changes_between_members_as_percent_of_their_mean_size": 8.3}, "LDA against r²SCAN+rVV10": {"on_each_member's_sign": {"agree": 4, "disagree": 0}, "on_each_pair's_order": {"agree": 6, "disagree": 0}, "mean_difference": -29.2, "mean_absolute_difference_as_percent_of_the_mean_size": 10.2, "mean_absolute_difference_in_changes_between_members_as_percent_of_their_mean_size": 10.3}}}, {"quantity": "the barrier on the lowest free path found, in meV per formula unit", "methods_and_checks": ["DFT, from structures that the learned potential PET-MAD proposed. Each semilocal functional has its own relaxations, and any other method is a single point on those of r²SCAN+rVV10. A barrier is its top over the starting state, so it leaves out the larger climb from any lower structure on the way. On a free path the rows of atoms needn't reverse in step, so its barrier depends on the cell's size. The main method is r²SCAN+rVV10. The other methods have only the saddle that is highest in the main one. Barriers have no measured values. The nearest checks against measurements follow, for r²SCAN+rVV10. The steepest slope of a uniform reversal's energy against its polarisation, in stress-free cells, against alloy films' coercive fields: 4.0 times as large on 9 values (mark 50%). This missed our marks. In clamped AlScN it's 6 times. Films switch by nuclei and moving walls. That slope's relative changes, against those of coercive fields: the changes are 39% off; 12 of 14 go the right way. This met our marks."], "members": [{"member": "Ti", "r²SCAN+rVV10": 53.4, "r²SCAN": 49.1, "PBEsol": 52.0, "LDA": 55.3, "HSE06": 48.8}, {"member": "Zr", "note": "No value, as the wurtzite phase had 1 of its 24 columns turn over."}, {"member": "Hf", "note": "The wurtzite phase isn't kept in PBEsol and LDA.", "r²SCAN+rVV10": 51.6, "r²SCAN": 49.8, "HSE06": 48.1}, {"member": "Si", "r²SCAN+rVV10": 87.3, "r²SCAN": 83.5, "PBEsol": 86.6, "LDA": 90.4, "HSE06": 85.0}, {"member": "Ge", "r²SCAN+rVV10": 91.6, "r²SCAN": 87.4, "PBEsol": 90.4, "LDA": 94.8, "HSE06": 88.1}, {"member": "Sn", "r²SCAN+rVV10": 73.5, "r²SCAN": 70.2, "PBEsol": 72.2, "LDA": 75.5, "HSE06": 71.1}], "agreement": {"margin": 2.0, "all methods": {"on_each_member's_sign": {"agree": 5, "disagree": 0}, "on_each_pair's_order": {"agree": 9, "disagree": 0, "too_close_to_tell": 1}}, "r²SCAN against r²SCAN+rVV10": {"on_each_member's_sign": {"agree": 5, "disagree": 0}, "on_each_pair's_order": {"agree": 9, "disagree": 0, "too_close_to_tell": 1}, "mean_difference": -3.48, "mean_absolute_difference_as_percent_of_the_mean_size": 4.9, "mean_absolute_difference_in_changes_between_members_as_percent_of_their_mean_size": 5.2}, "HSE06 against r²SCAN+rVV10": {"on_each_member's_sign": {"agree": 5, "disagree": 0}, "on_each_pair's_order": {"agree": 9, "disagree": 0, "too_close_to_tell": 1}, "mean_difference": -3.26, "mean_absolute_difference_as_percent_of_the_mean_size": 4.6, "mean_absolute_difference_in_changes_between_members_as_percent_of_their_mean_size": 5.0}, "PBEsol against r²SCAN+rVV10": {"on_each_member's_sign": {"agree": 4, "disagree": 0}, "on_each_pair's_order": {"agree": 6, "disagree": 0}, "mean_difference": -1.15, "mean_absolute_difference_as_percent_of_the_mean_size": 1.5, "mean_absolute_difference_in_changes_between_members_as_percent_of_their_mean_size": 1.7}, "LDA against r²SCAN+rVV10": {"on_each_member's_sign": {"agree": 4, "disagree": 0}, "on_each_pair's_order": {"agree": 6, "disagree": 0}, "mean_difference": 2.55, "mean_absolute_difference_as_percent_of_the_mean_size": 3.3, "mean_absolute_difference_in_changes_between_members_as_percent_of_their_mean_size": 3.9}}}, {"quantity": "the polarisation that reverses by the layered hexagonal structure, in μC/cm²", "methods_and_checks": ["DFT, from structures that the learned potential PET-MAD proposed. Each semilocal functional has its own relaxations, and any other method is a single point on those of r²SCAN+rVV10. The nearest checks against measurements follow, for r²SCAN+rVV10. The polarisation, against the remanent one of AlScN, AlBN, AlYN, AlGdN, GaScN and ZnMgO films: 7% off on 15 values (mark 10%); the changes are 37% off; 6 of 6 go the right way. This met our marks."], "members": [{"member": "Ti", "r²SCAN+rVV10": 120.5, "r²SCAN": 121.4, "PBEsol": 116.6, "LDA": 115.5}, {"member": "Zr", "note": "No value, as the wurtzite phase had 1 of its 24 columns turn over."}, {"member": "Hf", "note": "The wurtzite phase isn't kept in PBEsol and LDA.", "r²SCAN+rVV10": 105.5, "r²SCAN": 106.0}, {"member": "Si", "r²SCAN+rVV10": 147.1, "r²SCAN": 146.8, "PBEsol": 146.2, "LDA": 148.6}, {"member": "Ge", "r²SCAN+rVV10": 143.9, "r²SCAN": 143.4, "PBEsol": 143.1, "LDA": 145.6}, {"member": "Sn", "r²SCAN+rVV10": 131.9, "r²SCAN": 131.5, "PBEsol": 131.9, "LDA": 134.0}], "agreement": {"margin": 0.3, "all methods": {"on_each_member's_sign": {"agree": 5, "disagree": 0}, "on_each_pair's_order": {"agree": 10, "disagree": 0}}, "r²SCAN against r²SCAN+rVV10": {"on_each_member's_sign": {"agree": 5, "disagree": 0}, "on_each_pair's_order": {"agree": 10, "disagree": 0}, "mean_difference": 0.04, "mean_absolute_difference_as_percent_of_the_mean_size": 0.4, "mean_absolute_difference_in_changes_between_members_as_percent_of_their_mean_size": 3.5}, "PBEsol against r²SCAN+rVV10": {"on_each_member's_sign": {"agree": 4, "disagree": 0}, "on_each_pair's_order": {"agree": 6, "disagree": 0}, "mean_difference": -1.4, "mean_absolute_difference_as_percent_of_the_mean_size": 1.0, "mean_absolute_difference_in_changes_between_members_as_percent_of_their_mean_size": 12.9}, "LDA against r²SCAN+rVV10": {"on_each_member's_sign": {"agree": 4, "disagree": 0}, "on_each_pair's_order": {"agree": 6, "disagree": 0}, "mean_difference": 0.075, "mean_absolute_difference_as_percent_of_the_mean_size": 1.9, "mean_absolute_difference_in_changes_between_members_as_percent_of_their_mean_size": 23.4}}}]}